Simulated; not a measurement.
{"formula": "VSb2F8", "space_group": "C2/c", "property": "relaxed structure and formation energy", "method": {"name": "r²SCAN+U (U = 1 eV on V)", "program": "dft", "known_error": "On oxides and halides with a U in our tests, it missed measured formation enthalpies by 0.03 eV per atom and volumes by 1% on average. Its competing phases and elements may have used any of our builds. Put on one zero, their energies agreed within 0.13 meV per atom in nine of ten, but about one magnetic run in fifty ended in another state."}, "notes": ["The values with spin–orbit coupling rest on a further run, with no atom moved and the spins started along c. All the others leave it out.", "The hull is built from a list of measured and predicted phases of these elements, in the same method. Most of those were relaxed by a learned potential and then loosely by DFT, which in a few left the potential's cell as it was.", "The energies of the metals with a U, and of O₂, F₂ and Cl₂, each have a shift that is fitted to measured formation enthalpies.", "In our tests on fluorides of Cr and Co, the method favoured the metal's higher valence by about 0.2 eV per metal atom, which bears on the energy above the hull.", "A label such as F1 counts that element's sites, in the structure's order.", "The formation energy is relative to V's fitted energy, rhombohedral Sb and F₂'s fitted energy.", "Our list of phases has no other structure of this formula, so none was compared.", "In our tests on five chlorides and bromides, the gap in r²SCAN with a U was up to 1.5 eV too narrow. We have tested no fluoride, whose gap may be several eV too narrow.", "r²SCAN+U can choose the wrong magnetic order, or give one to a crystal that really has none."], "caution": "Some of these results are doubtful; see the notes after them.", "structure": {"cell": {"a": 11.784, "b": 8.091, "c": 10.721, "beta": 129.26}, "sites": [["V", "4e", 0, 0.0818, 0.25], ["Sb", "8f", 0.1669, 0.2112, 0.646], ["F", "8f", 0.0164, 0.0947, 0.9002], ["F", "8f", 0.0192, 0.2536, 0.4113], ["F", "8f", 0.1071, 0.393, 0.7032], ["F", "8f", 0.2238, 0.1007, 0.3803]], "relaxed_in": "r²SCAN+U (U = 1 eV on V)", "before_relaxation": {"source": "a calculated one from the Alexandria database", "space_group": "C2/c", "cell": {"a": 12.818, "b": 6.679, "c": 11, "beta": 122.73}, "sites": [["V", "4e", 0, 0.14, 0.25], ["Sb", "8f", 0.1548, 0.176, 0.627], ["F", "8f", 0.0168, 0.0816, 0.898], ["F", "8f", 0.0488, 0.3238, 0.4385], ["F", "8f", 0.1423, 0.3862, 0.7409], ["F", "8f", 0.1928, 0.1266, 0.3379]]}}, "values": {"formation_energy_eV_per_atom": -2.568, "energy_above_hull_meV_per_atom": 107, "band_gap_eV": 1.84, "gap_is_direct": false, "least_direct_gap_eV": 1.9, "density_g_per_cm3": 3.75, "volume_Å3_per_atom": 17.99, "magnetic_order": "ferromagnetic", "kind_of_order_is_decided_in_this_method": false, "net_moment_μB_per_formula_unit": 3.0, "formation_energy_with_spin_orbit_eV_per_atom": -2.559, "band_gap_with_spin_orbit_eV": 1.81, "dimensions_of_bonding": 3, "is_polar": false, "nearest_neighbours_Å": {"Sb–F": 1.89, "V–F": 2.07}, "neighbours": {"V": "6 F (4 at 2.07 and 2 at 2.12 Å) [VF₆ octahedron, angles 85 to 98°]", "Sb": "4 F at 1.89 to 2.12 Å [SbF₄, all to one side, with angles of 80 to 155°]", "F1": "1 V at 2.07 Å and 1 Sb at 2.11 Å (V–F–Sb 123°)", "F2": "1 Sb at 1.98 Å and 1 V at 2.12 Å (Sb–F–V 118°)", "F3": "1 Sb at 1.89 Å", "F4": "1 V at 2.07 Å and 1 Sb at 2.12 Å (V–F–Sb 126°)"}, "shortest_distances_of_other_pairs_Å": {"V–Sb": 3.52}, "lowest_mixture_of_other_formulas": [{"formula": "SbF3", "space_group": "Ama2", "share_of_atoms": 0.606, "formation_energy_eV_per_atom": -2.497, "structure_is_from": "the Materials Project"}, {"formula": "VF3", "space_group": "R-3c", "share_of_atoms": 0.364, "formation_energy_eV_per_atom": -3.192}, {"formula": "Sb", "share_of_atoms": 0.03}], "energy_above_that_mixture_meV_per_atom": 107}, "notes_on_the_results": {"notes": ["DFT reaches this structure both by itself and after a learned potential has taken the relaxation's first steps. No distortion of lower symmetry was looked for, except any that an order of spins or orbitals brings, so the crystal may be unstable against one.", "The lowest orders that were compared lie within 1 meV per magnetic atom of each other, so in this method the crystal would order only below about 10 K, if at all, unless other pairs of spins couple more strongly.", "The crystal's relaxation moved far from the starting structure.", "Through its 6 F, V shares corners with 6 Sb. Through its 4 F, Sb shares corners with 3 V.", "The magnetic order is undecided, since the lowest states are too close to rank with confidence.", "Occupations of the d shells' natural orbitals, out of 1 for each spin, with U = 1 eV on V: V, majority 0.99 × 3, 0.11, 0.10 and minority 0.10, 0.09, 0.03 × 3.", "The band gap is indirect, from Γ to the zone-boundary point k = (1, 0, −1). Both edges of the gap belong to the majority spin. The least direct gap within one spin lies at the zone-boundary point k = (1, 0, −1). Here k is in the reciprocal axes of the conventional cell."]}, "run_times": {"relaxation_and_ground_state": ["The learned potential PET-OMat, first guess at the structure, which DFT may not use (22 atoms): 9 s on 4 vCPUs (Intel Xeon).", "r²SCAN+U single point, 22 runs (spin-polarised): from 7 s (22 atoms, 32 k-points, light settings) to 37 s (22 atoms, 120 k-points) on 16 vCPUs (AMD EPYC), summing to 5.8 min.", "r²SCAN+U single point, 2 runs (22 atoms): 13 s (36 k-points, light settings) and 34 s (24 k-points, spin-polarised) on 4 vCPUs.", "r²SCAN+U relaxation, 3 runs (22 atoms, spin-polarised): from 9 s (18 k-points, 2 steps) to 24 s (18 k-points, 10 steps) on 16 vCPUs (AMD EPYC), summing to 55 s.", "r²SCAN+U single point with band energies, 3 runs (22 atoms, spin-polarised): from 12 s (18 k-points, bands at 13 k-points) to 39 s (120 k-points, bands at 73 k-points) on 16 vCPUs (AMD EPYC), summing to 78 s.", "r²SCAN+U+SOC single point with band energies (22 atoms, 18 k-points, bands at 13 k-points): 35 s on 16 vCPUs (AMD EPYC).", "Together these used 2.4 vCPU-hours."]}}